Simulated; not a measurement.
{"formula": "LiGdP4O12", "space_group": "C2/c", "property": "refractive index and optical absorption", "method": {"name": "r²SCAN by independent particles, moved to HSE06's gap, without excitons, local fields, phonons or spin–orbit coupling", "program": "dft", "known_error": "We have no test on magnets, and in our tests on 54 other crystals with direct gaps over 1.2 eV, it missed the refractive index measured below the gap by 3% on average."}, "notes": ["In a magnet one shift for all transitions is crude, and those within an ion's own shell, which colour many such crystals, are missing. r²SCAN misplaces the f levels of Gd, so the transitions from or to them are unreliable.", "The onsets share the error of HSE06's gap. In our tests on 19 crystals other than halides to which it gave over 6 eV, HSE06 missed the measured gap, mostly an edge of absorption, by 0.65 eV on average, and was usually too narrow.", "Coordinates of k are in the reciprocal axes of the conventional cell.", "The remaining notes are on the crystal's structure and ground state.", "The gap in r²SCAN is typically 20 to 30% too narrow, by our tests.", "r²SCAN can choose the wrong magnetic order, or give one to a crystal that really has none."], "caution": "The crystal's structure or ground state is in some doubt; see the notes after the results.", "structure": {"cell": {"a": 16.359, "b": 7.04, "c": 9.668, "beta": 126.28}, "sites": [["Li", "4e", 0, 0.2048, 0.25], ["Gd", "4e", 0, 0.7018, 0.25], ["P", "8f", 0.1377, 0.0549, 0.614], ["P", "8f", 0.1471, 0.3464, 0.1973], ["O", "8f", 0.0649, 0.0049, 0.4277], ["O", "8f", 0.0716, 0.41, 0.2269], ["O", "8f", 0.1136, 0.2187, 0.6815], ["O", "8f", 0.1289, 0.3846, 0.03], ["O", "8f", 0.1579, 0.1219, 0.233], ["O", "8f", 0.2445, 0.082, 0.6456]], "relaxed_in": "r²SCAN", "starting_structure": "a calculated one from the Materials Project"}, "values": {"refractive_index_at_long_wavelengths": 1.57, "electronic_permittivity": 2.46, "refractive_index_at_589_nm": 1.58, "refractive_index_at_589_nm_by_polarisation": {"along b": 1.57, "perpendicular to the bc plane": 1.57, "along c": 1.59}, "birefringence_at_long_wavelengths": 0.025, "birefringence_at_589_nm": 0.026, "abbe_number": 100, "onset_of_direct_absorption_at_1_per_μm_eV": 8.12, "onset_above_band_gap_eV": 0.04, "onset_of_direct_absorption_at_10_per_μm_eV": 10.09, "direct_absorption_at_589_nm_per_μm": 0, "efficiency_of_an_ideal_solar_cell_0.5_μm_thick_by_direct_absorption_percent": 0.0}, "ground_state": {"method": "r²SCAN", "program": "dft", "energy_above_hull_meV_per_atom": 0, "magnetic_order": "ferromagnetic", "kind_of_order_is_decided_in_this_method": false}, "notes_on_the_results": {"notes": ["Every transition is moved up by 2.74 eV, which makes the least direct gap 8.10 eV, as in HSE06. That is also its band gap, to within 0.02 eV.", "The transition across r²SCAN's least direct gap, at a point near k = (0, 0.26, 0), is weak: its Kane energy 2|p|²/m is 0.02 eV, as a mean over polarisations. That is summed over the 8 transitions within about 0.03 eV of the lowest. The first transition at that point whose mean Kane energy is 1 eV or more lies 2.23 eV higher.", "The polarisations' onsets lie close together: their spread, from where one reaches 1 per μm to where all do, is 0.04 eV.", "Up to 15 eV, the mean ε₂, smoothed, has peaks of 0.18 at 8.3 eV and 3.5 at 13.5 eV.", "The remaining notes are on the crystal's structure and ground state.", "The magnetic order is undecided, since the lowest states are too close to rank with confidence."]}, "run_times": {"this_property": ["HSE06 single point with band energies (36 atoms, 16 k-points, bands at 5 k-points, spin-polarised): 86 s on 16 vCPUs (AMD EPYC).", "r²SCAN single point with independent-particle optics, 2 runs (36 atoms, 96 k-points, spin-polarised): 2.0 min (1 k-point for the optics, 89 empty bands) and 12 min (124 empty bands) on 16 vCPUs (AMD EPYC).", "Together these used 4.0 vCPU-hours."]}}